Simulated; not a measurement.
{"formula": "C17H18O4S", "space_group": "P2_1", "property": "Bader charges", "method": {"name": "r²SCAN+rVV10, with Bader's analysis of the density", "program": "our DFT code", "known_error": "In our tests on over 100 crystals, our DFT code's and VASP's mean charges of an element differed by 0.01 e in the median, and by about 0.3 e at most, in perchlorates, where our DFT code's match a calculation with all the electrons."}, "notes": ["Sites are numbered by element in the order of the structure's list, and are given only where an element's atoms differ by 0.05 e or more.", "A Bader charge is not an oxidation state: in a salt it's usually smaller, and in an alloy it also counts how the atoms share the space.", "Our own script averages the atoms' charges, and gives any maximum of the density on a bond between two like atoms of a non-metal or metalloid to those atoms.", "The remaining notes are on the crystal's structure and ground state.", "In a crystal of molecules, the gap in r²SCAN+rVV10 was typically 35 to 45% narrower than by G₀W₀ in our tests."], "values": {"mean_charges_e": {"C": 0.02, "H": 0.09, "O": -1.28, "S": 3.24}, "charges_of_unlike_sites_e": {"C1": 0.01, "C2": -0.02, "C3": 0.04, "C4": 0.38, "C5": -0.06, "C6": -0.03, "C7": -0.03, "C8": -0.21, "C9": -0.05, "C10": -0.04, "C11": 0.54, "C12": -0.01, "C13": -0.01, "C14": -0.04, "C15": -0.03, "C16": -0.03, "C17": -0.04, "H1": 0.04, "H2": 0.06, "H3": 0.04, "H4": 0.04, "H5": 0.07, "H6": 0.1, "H7": 0.06, "H8": 0.02, "H9": 0.06, "H10": 0.04, "H11": 0.03, "H12": 0.05, "H13": 0.07, "H14": 0.07, "H15": 0.6, "H16": 0.1, "H17": 0.05, "H18": 0.07, "O1": -1.38, "O2": -1.23, "O3": -1.39, "O4": -1.15}, "mean_basin_volumes_Å3": {"C": 10.2, "H": 6.2, "O": 16.9, "S": 5.4}}, "structure": {"cell": {"a": 5.669, "b": 8.191, "c": 15.794, "beta": 92.43}, "sites": [["C", "2a", 0.0257, 0.0173, 0.4155], ["C", "2a", 0.0364, 0.2339, 0.9845], ["C", "2a", 0.057, 0.5, 0.6771], ["C", "2a", 0.1223, 0.3238, 0.6912], ["C", "2a", 0.1124, 0.4695, 0.438], ["C", "2a", 0.1369, 0.4358, 0.5248], ["C", "2a", 0.1294, 0.2407, 0.0671], ["C", "2a", 0.1601, 0.1489, 0.9243], ["C", "2a", 0.2746, 0.413, 0.3817], ["C", "2a", 0.3189, 0.3318, 0.5533], ["C", "2a", 0.3425, 0.2766, 0.6447], ["C", "2a", 0.3437, 0.165, 0.0901], ["C", "2a", 0.3728, 0.0704, 0.9454], ["C", "2a", 0.4647, 0.3182, 0.4115], ["C", "2a", 0.4625, 0.0787, 0.0283], ["C", "2a", 0.4463, 0.1769, 0.1786], ["C", "2a", 0.4823, 0.2753, 0.4964], ["H", "2a", 0.0352, 0.0443, 0.5843], ["H", "2a", 0.0267, 0.7467, 0.3296], ["H", "2a", 0.0402, 0.1463, 0.4324], ["H", "2a", 0.0837, 0.0354, 0.2817], ["H", "2a", 0.0346, 0.3056, 0.115], ["H", "2a", 0.1297, 0.7928, 0.0332], ["H", "2a", 0.2039, 0.967, 0.4237], ["H", "2a", 0.2115, 0.5762, 0.692], ["H", "2a", 0.2532, 0.444, 0.3151], ["H", "2a", 0.3615, 0.1432, 0.6459], ["H", "2a", 0.3349, 0.2505, 0.2183], ["H", "2a", 0.3784, 0.7328, 0.8205], ["H", "2a", 0.3722, 0.5178, 0.9545], ["H", "2a", 0.376, 0.6963, 0.4803], ["H", "2a", 0.4056, 0.7827, 0.2667], ["H", "2a", 0.4664, 0.0057, 0.8974], ["H", "2a", 0.4046, 0.7758, 0.6316], ["H", "2a", 0.467, 0.0564, 0.2077], ["O", "2a", 0.1321, -0.0039, 0.7783], ["O", "2a", 0.171, 0.2958, 0.7828], ["O", "2a", 0.2049, 0.6657, 0.1822], ["O", "2a", 0.4514, 0.8477, 0.3161], ["S", "2a", 0.0475, 0.1398, 0.8198]], "relaxed_in": "r²SCAN+rVV10", "starting_structure": "a measured one from the Crystallography Open Database"}, "ground_state": {"method": "r²SCAN+rVV10", "program": "our DFT code", "energy_above_hull_meV_per_atom": 180, "magnetic_order": "none"}, "notes_on_the_results": {"notes": ["The basins leave out 2% of the cell, where the density is under 0.001 electrons per bohr³.", "The remaining notes are on the crystal's structure and ground state.", "Its volume ends 7% smaller than in the measured structure from which it began. The calculation leaves out thermal and zero-point expansion."]}, "run_times": {"this_property": ["Our DFT code, r²SCAN+rVV10 single point with Bader charges (80 atoms, 60 k-points): 33 s on 16 vCPUs (AMD EPYC)."]}}